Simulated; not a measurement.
{"series": "The basal ⟨a⟩ edge dislocation, in its lowest form found, in hcp crystals", "what_changes": "the host", "about": "These values are gathered from the members' own records, and the series may have further members that aren't given here. A pair of members is compared in the methods that have both. The methods disagree on it if two put it in opposite orders, each by more than any stated margin, and it's otherwise too close to tell if one is within that margin. Signs are counted likewise. A percentage is null where the mean size is within the margin. Agreement between methods doesn't show that they're right.", "quantities": [{"quantity": "the excess energy in that array, in eV for each Å of line", "methods_and_checks": ["Plane-wave PAW DFT, on periodic arrays of dislocations 1 to 4 nm apart. PBEsol relaxed the structures, or RPBE those of Fe, Co and Ni, and the other methods are single points. Three cores were compared with electron micrographs, within a check that failed on semiconductors. r²SCAN makes Al's Lomer core compact, as seen. In PBEsol, Ti's prismatic edge is 7% too narrow, and the partials of Al's 60° dislocation are 24% too far apart (18–36% by other fits, with 30% allowed). Energies, bond lengths and all other cores, including every bcc one, are unchecked."], "members": [{"member": "Co", "note": "r²SCAN wrongly puts fcc cobalt below hcp, so its value is the least sure where atoms have restacked.", "RPBE": 0.827, "r²SCAN": 0.663}, {"member": "Ru", "PBEsol": 2.148, "r²SCAN": 2.09, "RPBE": 1.907}, {"member": "Ti", "PBEsol": 0.673, "RPBE": 0.695}, {"member": "Hf", "PBEsol": 0.874, "r²SCAN": 0.984, "RPBE": 0.89}, {"member": "Zr", "PBEsol": 0.577, "r²SCAN": 0.76, "RPBE": 0.669}], "agreement": {"margin": 0.005, "r²SCAN against RPBE": {"on_each_member's_sign": {"agree": 4, "disagree": 0}, "on_each_pair's_order": {"agree": 5, "disagree": 1}, "mean_difference": 0.051, "mean_absolute_difference_as_percent_of_the_mean_size": 12.4, "mean_absolute_difference_in_changes_between_members_as_percent_of_their_mean_size": 27.6}, "PBEsol against RPBE": {"on_each_member's_sign": {"agree": 4, "disagree": 0}, "on_each_pair's_order": {"agree": 6, "disagree": 0}, "mean_difference": 0.0278, "mean_absolute_difference_as_percent_of_the_mean_size": 8.9, "mean_absolute_difference_in_changes_between_members_as_percent_of_their_mean_size": 25.7}}}]}